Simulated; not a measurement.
{"formula": "BaSr2LaSe4", "space_group": "P2/m", "property": "optical response and colour of a metal", "method": {"name": "r²SCAN+rVV10", "program": "dft", "known_error": "In our tests on 21 metals, its reflectance near 633 nm missed the measured one by 4 percentage points in the median, but by 19 to 28 in copper, TiN and AuAl₂, and in an earlier test by 38 in VN."}, "notes": ["The spectrum is that of independent particles, without local fields or spin–orbit coupling. The free electrons' damping isn't calculated, but taken as 0.1 eV. The transitions between bands are smeared by 0.1 eV, and their lifetimes, which would smooth peaks and dips, are left out.", "A reflectance is a flat surface's at normal incidence, and the colour is that of its mirror reflection in daylight. They and ε are means over polarisations. The film is free-standing and has that mean ε, and the sunlight is AM1.5G. The sphere is far smaller than the wavelength, and a value for a range is a mean over photon energy. The dip is the lowest clear local minimum from 390 to 750 nm, and its place is only rough.", "r²SCAN+rVV10 misplaces the f levels of La, so the transitions from or to them are unreliable.", "The lowest plasmon is taken as the first energy at which ε₁ rises through zero with an ε₂ under 2, or under 5 if that zero is sharp. The strongest peak of energy loss can lie far higher."], "values": {"unscreened_plasma_energy_of_free_electrons_eV": 2.95, "least_unscreened_plasma_energy_over_polarisations_eV": 2.8, "polarisation_of_plasmon_and_onset": "none, as they are those of the mean ε", "lowest_plasmon_eV": 1.21, "interband_onset_eV": 0.61, "width_of_clear_window_above_plasmon_eV": 0.0, "reflectance_percent": {"450 nm": 15, "550 nm": 11, "633 nm": 8, "650 nm": 7}, "permittivity_at_633_nm": {"ε1": 3.1, "ε2": 0.56}, "dip_in_reflectance": {"wavelength_nm": 720, "reflectance_percent": 5}, "interband_ε2": {"0.5 eV": 0.25, "0.75 eV": 1.5, "1 eV": 0.73, "1.25 eV": 1.2, "1.5 eV": 1.2, "2 eV": 0.47, "3 eV": 0.21, "5 eV": 5.5}, "colour_CIELAB": {"L*": 39, "a*": -2, "b*": -12, "C*": 12}, "sunlight_absorbed_by_an_opaque_piece_percent": 76, "daylight_through_a_10_nm_film_percent": 93, "width_of_hyperbolic_range_eV": 0.0, "absorption_of_a_small_sphere_in_water_um2_per_um3": {"400 to 700 nm": 1.7, "700 to 1350 nm": 19}, "mean_interband_ε2_from_800_to_2500_nm": 1.1}, "structure": {"cell": {"a": 7.673, "b": 4.417, "c": 7.719, "beta": 109.25}, "sites": [["Ba", "1a", 0, 0, 0], ["Sr", "1e", 0.5, 0.5, 0], ["Sr", "1g", 0.5, 0, 0.5], ["La", "1f", 0, 0.5, 0.5], ["Se", "2m", 0.2502, 0, 0.7402], ["Se", "2n", 0.2561, 0.5, 0.2647]], "relaxed_in": "r²SCAN+rVV10", "starting_structure": "a calculated one from the Alexandria database"}, "ground_state": {"method": "r²SCAN+rVV10", "program": "dft", "energy_above_hull_meV_per_atom": 51, "magnetic_order": "none"}, "notes_on_the_results": {"notes": ["The free electrons' plasma energy is 2.95 eV (3.0 along b, 3.0 at 47° from c and 2.8 at 27° from a). With the transitions between bands, the lowest plasmon lies at 1.21 eV, where the mean ε₁ rises through zero and ε₂, with the free electrons' part, is 1.5.", "Up to 8 eV, the mean ε₂ of the transitions between bands has local peaks of 1.6 at 0.7 eV, 1.5 at 1.4 eV and 8.1 at 6.4 eV. It first reaches 1 at 0.61 eV. It is over 1 at the plasmon, so no clear window, in which it would stay under 1, opens there.", "At 633 nm, depending on the polarisation, the reflectance runs from 6 to 10%, a contrast of 4 points.", "Between 0.5 and 5 eV, a small sphere of it in water absorbs with its most prominent peak at 0.99 eV, where its cross-section for each volume is 66 μm² per μm³ and ε is −3.3 + 1.2i for the polarisation that absorbs most. The sphere's plasmon needs ε₁ near −3.5 and a small ε₂.", "From 7.42 eV to 7.87 eV, ε₁ is negative for one polarisation and positive for another, and that is the widest of several such stretches. But to count as hyperbolic it has to be larger in size than ε₂ in both, and no such range is 0.05 eV wide. Within that stretch it comes nearest at 7.72 eV, where ε is −1.3 + 5.5i at 52° from c and 0.36 + 5.4i at 33° from a."]}, "run_times": {"this_property": ["r²SCAN+rVV10 single point with independent-particle optics (8 atoms, 250 k-points, 148 bands, k·p interpolation between the k-points): 63 s on 16 vCPUs (AMD EPYC)."]}}